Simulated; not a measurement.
{"formula": "TiSnO4", "space_group": "I-4m2", "property": "electric field gradients and quadrupole couplings", "method": {"name": "r²SCAN", "program": "dft", "known_error": "In our tests on 74 crystals, 83 quadrupole couplings of various elements lay typically 10% from the measured ones, and within 25% four times in five, though small ones can be far off."}, "notes": ["The gradients are for atoms at rest. Vzz is the tensor's principal value of largest size. A coupling is the size of eQVzz/h, for the isotope's tabulated quadrupole moment Q (Stone, IAEA, INDC(NDS)-0833, 2021). A site's number counts its element's sites in the structure's order.", "Spin–orbit coupling is left out, which can move the gradients at and beside Sn. In our tests it moved some heavy elements' by next to nothing, and Bi's in Bi₂Se₃ by over half.", "The remaining notes are on the crystal's structure and ground state.", "The gap in r²SCAN is typically 20 to 30% too narrow, by our tests."], "caution": "Some of these results are doubtful; see the notes after them.", "values": {"sites": {"Ti": {"Vzz_1e21_V_per_m2": -0.51, "asymmetry": 0.0, "Vzz_axis": "along c (towards a neighbouring O)", "isotope": "49Ti", "quadrupole_coupling_size_MHz": 3.06, "highest_NQR_line_MHz": 0.657}, "Sn": {"Vzz_1e21_V_per_m2": 5.69, "asymmetry": 0.0}, "O1": {"Vzz_1e21_V_per_m2": 5.72, "asymmetry": 0.98, "isotope": "17O", "quadrupole_coupling_size_MHz": 3.54, "highest_NQR_line_MHz": 0.939}, "O2": {"Vzz_1e21_V_per_m2": -4.52, "asymmetry": 0.18, "isotope": "17O", "quadrupole_coupling_size_MHz": 2.8, "highest_NQR_line_MHz": 0.835}}}, "structure": {"cell": {"a": 3.853, "c": 10.197}, "sites": [["Ti", "2a", 0, 0, 0], ["Sn", "2c", 0, 0.5, 0.25], ["O", "4e", 0, 0, 0.1954], ["O", "4f", 0, 0.5, 0.0424]], "relaxed_in": "r²SCAN", "starting_structure": "a calculated one from the Alexandria database"}, "ground_state": {"method": "r²SCAN", "program": "dft", "energy_above_hull_meV_per_atom": 82, "magnetic_order": "none"}, "notes_on_the_results": {"notes": ["Where the asymmetry is near 1, Vzz's sign and axis say little.", "The remaining notes are on the crystal's structure and ground state.", "Another structure of this formula, one from the Materials Project in space group Cmmm, lies 56 meV per atom below the crystal."]}, "run_times": {"this_property": ["r²SCAN single point with electric field gradients (6 atoms, 512 k-points): 8 s on 4 vCPUs (AMD EPYC)."]}}